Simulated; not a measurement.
{"formula": "Ba3Ho4O9", "space_group": "R32", "property": "infrared spectrum", "method": {"name": "r²SCAN, from the harmonic vibrations at Γ and the Born charges", "program": "our DFT code", "known_error": "In our tests of r²SCAN on 200 measured infrared and Raman lines of 41 crystals, half of the frequencies were within 1.6% and nine in ten within 7%, soft ones worst, but no intensity was compared with a measurement; none of those tests used our PAW files with 4f in the core."}, "notes": ["By symmetry, the optical modes are 7A1, seen in Raman spectra alone; 8A2, seen in infrared spectra alone; and 15E, seen in both Raman and infrared spectra.", "Only a few kinds of bond are examined in naming a mode's motion, so it may also stretch others.", "The lines are at their harmonic, transverse frequencies. Stability away from Γ wasn't calculated. Intensities are areas, averaged over directions and for a mole of the formula as it's written. A relative one has the largest as 100, and is null where symmetry forbids the line. Brackets give the direction of the field that is absorbed. Only the main shares of the kinetic energy are given.", "The remaining notes are on the crystal's structure and ground state.", "Ho is calculated as trivalent, with its 4f electrons held in the core, so their moment and levels are left out. Its PAW file is pslibrary's, regenerated with an added f projector that was set by agreement with VASP.", "The gap in r²SCAN is usually too narrow, but the 4f levels that are left out, above all Pr's and Tb's, can really lie inside a wide gap, and make the real one narrower still."], "caution": "Some of these results are doubtful; see the notes after them.", "structure": {"cell": {"a": 6.066, "c": 25.263}, "sites": [["Ba", "3a", 0, 0, 0], ["Ba", "6c", 0, 0, 0.4174], ["Ho", "6c", 0, 0, 0.1568], ["Ho", "6c", 0, 0, 0.2819], ["O", "9d", 0.4393, 0, 0], ["O", "18f", 0.0135, 0.5643, 0.4438]], "relaxed_in": "r²SCAN", "starting_structure": "a calculated one from the Materials Project"}, "values": {"infrared_active_lines": 23, "strongest_line_cm-1": 244, "its_intensity_km_per_mol": 3249, "total_intensity_km_per_mol": 12501, "highest_polar_longitudinal_frequency_cm-1": 679, "lines": [{"frequency_cm-1": 18, "symmetry": "A2 (∥ c)", "relative_intensity": 5, "raman_active": false, "kinetic_energy": "Ba 83%"}, {"frequency_cm-1": 75, "symmetry": "E (⊥ c)", "relative_intensity": 8, "raman_active": true, "kinetic_energy": "Ba 41%, Ho 37%, O 22%"}, {"frequency_cm-1": 79, "symmetry": "E (⊥ c)", "relative_intensity": 0, "raman_active": true, "kinetic_energy": "Ba 80%, Ho 19%"}, {"frequency_cm-1": 105, "symmetry": "A1", "relative_intensity": null, "raman_active": true, "kinetic_energy": "Ba 73%, Ho 26%"}, {"frequency_cm-1": 105, "symmetry": "E (⊥ c)", "relative_intensity": 8, "raman_active": true, "kinetic_energy": "Ba 85%"}, {"frequency_cm-1": 109, "symmetry": "A2 (∥ c)", "relative_intensity": 0, "raman_active": false, "kinetic_energy": "O 48%, Ba 44%"}, {"frequency_cm-1": 125, "symmetry": "A2 (∥ c)", "relative_intensity": 4, "raman_active": false, "kinetic_energy": "O 50%, Ba 37%"}, {"frequency_cm-1": 130, "symmetry": "A1", "relative_intensity": null, "raman_active": true, "kinetic_energy": "Ho 83%"}, {"frequency_cm-1": 133, "symmetry": "E (⊥ c)", "relative_intensity": 4, "raman_active": true, "kinetic_energy": "Ho 57%, Ba 32%"}, {"frequency_cm-1": 138, "symmetry": "E (⊥ c)", "relative_intensity": 2, "raman_active": true, "kinetic_energy": "Ho 55%, O 26%, Ba 19%"}, {"frequency_cm-1": 162, "symmetry": "E (⊥ c)", "relative_intensity": 5, "raman_active": true, "kinetic_energy": "O 75%, Ho 21%"}, {"frequency_cm-1": 185, "symmetry": "A1", "relative_intensity": null, "raman_active": true, "kinetic_energy": "O 90%"}, {"frequency_cm-1": 190, "symmetry": "E (⊥ c)", "relative_intensity": 4, "raman_active": true, "kinetic_energy": "Ho 94%"}, {"frequency_cm-1": 190, "symmetry": "A2 (∥ c)", "relative_intensity": 2, "raman_active": false, "kinetic_energy": "Ho 92%"}, {"frequency_cm-1": 192, "symmetry": "A1", "relative_intensity": null, "raman_active": true, "kinetic_energy": "Ho 72%, O 17%"}, {"frequency_cm-1": 205, "symmetry": "E (⊥ c)", "relative_intensity": 4, "raman_active": true, "kinetic_energy": "O 74%, Ho 23%"}, {"frequency_cm-1": 220, "symmetry": "E (⊥ c)", "relative_intensity": 39, "raman_active": true, "kinetic_energy": "O 88%"}, {"frequency_cm-1": 233, "symmetry": "A1", "relative_intensity": null, "raman_active": true, "kinetic_energy": "O 89%"}, {"frequency_cm-1": 244, "symmetry": "A2 (∥ c)", "relative_intensity": 100, "raman_active": false, "kinetic_energy": "O 81%, Ho 18%", "motion": "stretches Ho–O"}, {"frequency_cm-1": 275, "symmetry": "E (⊥ c)", "relative_intensity": 77, "raman_active": true, "kinetic_energy": "O 89%"}, {"frequency_cm-1": 323, "symmetry": "E (⊥ c)", "relative_intensity": 0, "raman_active": true, "kinetic_energy": "O 97%"}, {"frequency_cm-1": 336, "symmetry": "E (⊥ c)", "relative_intensity": 0, "raman_active": true, "kinetic_energy": "O 99%"}, {"frequency_cm-1": 394, "symmetry": "A1", "relative_intensity": null, "raman_active": true, "kinetic_energy": "O 99%", "motion": "stretches Ho–O"}, {"frequency_cm-1": 396, "symmetry": "A2 (∥ c)", "relative_intensity": 2, "raman_active": false, "kinetic_energy": "O 93%"}, {"frequency_cm-1": 446, "symmetry": "E (⊥ c)", "relative_intensity": 91, "raman_active": true, "kinetic_energy": "O 97%", "motion": "stretches Ho–O"}, {"frequency_cm-1": 495, "symmetry": "E (⊥ c)", "relative_intensity": 1, "raman_active": true, "kinetic_energy": "O 99%", "motion": "stretches Ho–O"}, {"frequency_cm-1": 506, "symmetry": "E (⊥ c)", "relative_intensity": 3, "raman_active": true, "kinetic_energy": "O 99%", "motion": "stretches Ho–O"}, {"frequency_cm-1": 554, "symmetry": "A2 (∥ c)", "relative_intensity": 22, "raman_active": false, "kinetic_energy": "O 99%", "motion": "stretches Ho–O"}, {"frequency_cm-1": 619, "symmetry": "A1", "relative_intensity": null, "raman_active": true, "kinetic_energy": "O 98%", "motion": "stretches Ho–O"}, {"frequency_cm-1": 679, "symmetry": "A2 (∥ c)", "relative_intensity": 0, "raman_active": false, "kinetic_energy": "O 99%", "motion": "stretches Ho–O"}]}, "ground_state": {"method": "r²SCAN", "program": "our DFT code", "energy_above_hull_meV_per_atom": 24, "magnetic_order_without_4f_moments": "none"}, "notes_on_the_results": {"notes": ["The second strongest line, at 446 cm⁻¹, is 91% as strong as the strongest, so a small error could make them change places.", "The Born charges, as means over directions and each element's atoms, are 2.69 for Ba, 3.66 for Ho and −2.52 for O. A line's dipole needn't follow from the mean Born charges, since their principal values run from −3.40 to −1.80 for O.", "The polar mode at 18 cm⁻¹ is so soft that a small error in the forces would move it far.", "The lowest vibration at Γ, at 18 cm⁻¹, is too near zero to tell whether the crystal would distort.", "The remaining notes are on the crystal's structure and ground state.", "The crystal's relaxation began in space group R3 with 16 atoms in the primitive cell, and ended within 0.03 Å of the higher symmetry of space group R32.", "The crystal lies 24 meV per atom above another structure of this formula, one from our own calculations in space group R-3c."]}, "run_times": {"this_property": ["Our DFT code, r²SCAN DFPT Γ-point phonons, permittivity and Born charges with their ground state (16 atoms, 49 k-points, 64-point k-mesh for the field's response in a reduced basis): 8.9 min on 16 vCPUs (AMD EPYC)."]}}